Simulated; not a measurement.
{"formula": "BaCu2GeS4", "space_group": "P3_121", "property": "point defect", "of": {"defect": "N on S's site", "site": ["S", "6c", 0.0944, 0.7632, 0.498]}, "method": {"name": "HSE06 supercell at one k-point, with the atoms held where r²SCAN left them after a search in PBEsol, and corrected for its size", "program": "VASP 6.6.1, with our DFT code for the band gap and the permittivities, and pydefect 0.10.1 for the correction"}, "notes": ["Charges from +1 to −1 were calculated, in a supercell of 72 atoms whose images lie 10.8 Å apart. There, at one mean-value k-point, away from Γ, VASP relaxed nine defect structures with PBEsol, and then, with r²SCAN, the best at each charge that the defect held. A relaxation stops, often at its first step in the second functional, once it is predicted to gain under 4 meV more in the first or 8 meV in the second, and that gain is counted. One that runs out of steps may have up to 50 meV left. The size correction (after Kumagai and Oba) uses a static permittivity of 10.3 to 10.4 by axis. Of two sites it is on the one that is lowest at a charge of −1, by 0.16 eV in PBEsol. Its other charges were started only there, and on another site its levels may differ.", "Only the nearest neighbours are listed, so longer bonds may be left out.", "The remaining notes are on the crystal's structure and ground state.", "A measured crystal that otherwise matches it is reported with a distortion to a lower symmetry, which the calculated one lacks.", "r²SCAN puts Cu's and Ag's filled d levels too high, so such a compound's gap is typically 0.6 to 1.1 eV too narrow, and can close."], "structure": {"cell": {"a": 6.229, "c": 15.446}, "sites": [["Ba", "3a", 0.4318, 0, "1/3"], ["Cu", "6c", 0.0684, 0.4218, 0.4221], ["Ge", "3b", 0.2886, 0, "5/6"], ["S", "6c", 0.0461, 0.5306, 0.0528], ["S", "6c", 0.0944, 0.7632, 0.498]], "relaxed_in": "r²SCAN", "starting_structure": "a measured one from the Crystallography Open Database"}, "values": {"host_band_gap_eV": 2.39, "stable_charges": [0, -1], "transition_levels": [{"charges": "0/-1", "above_valence_band_eV": 0.6, "below_conduction_band_eV": 1.78}]}, "ground_state": {"method": "r²SCAN", "program": "our DFT code", "energy_above_hull_meV_per_atom": 0, "magnetic_order": "none"}, "notes_on_the_results": {"notes": ["VASP then ran HSE06 on three of the defect's structures and on the perfect cell, with the atoms held. Those are the states that were stable in r²SCAN or might become so, and the hybrid hasn't tested any other charge. The valence-band top is the perfect cell's highest level, moved by r²SCAN's step from its k-point to the true top, and the gap of 2.4 eV is HSE06's by our DFT code.", "As the Fermi level rises through the gap, the defect's charge goes from 0 to −1. (0/−1) lies 0.60 eV above the valence-band top and 1.78 eV below the conduction-band bottom. No positive state was found to be stable in the gap.", "Counting from the valence-band top, the study from r²SCAN's energies, in the same gap, has (0/−1) at 0.84 eV.", "At a charge of −1, it has 1 Ge at 1.82 Å, 2 Cu at 2.01 Å and 2 Ba at 2.94 to 3.00 Å, where S had 1 Ge at 2.24 Å, 2 Cu at 2.33 to 2.36 Å and 2 Ba at 3.16 to 3.19 Å. At a charge of 0, with one unpaired electron and 80% of the atoms' spin on one N and two Cu, it has 1 Ge at 1.86 Å, 2 Cu at 1.94 Å and 2 Ba at 3.13 Å, where S had 1 Ge at 2.24 Å, 2 Cu at 2.33 to 2.36 Å and 2 Ba at 3.16 to 3.19 Å.", "The remaining notes are on the crystal's structure and ground state.", "The crystal's relaxation began in space group P3_1 with 24 atoms in the primitive cell, and ended within 0.03 Å of the higher symmetry of space group P3_121."], "on_the_method": {"known_error": "Only two deep acceptors' levels were checked, which were 0.06 and 0.13 eV deeper than measured."}}, "run_times": {"this_property": ["Our DFT code, r²SCAN single point (24 atoms, 36 k-points): 27 s on 4 vCPUs (Intel Xeon Platinum 8259CL).", "Our DFT code, HSE06 single point with band energies (24 atoms, 36 k-points, bands at 1 k-point): 4.3 min on 16 vCPUs (AMD EPYC).", "Our DFT code, r²SCAN single point with band energies (24 atoms, 50 k-points, bands at 4 k-points): 38 s on 4 vCPUs (Intel Xeon Platinum 8488C).", "Our DFT code, r²SCAN DFPT Γ-point phonons, permittivity and Born charges with their ground state (24 atoms, 50 k-points, further k-points of its own for the field's response): 4.0 min on 16 vCPUs (AMD EPYC).", "pydefect, finite-size charge corrections, 16 runs: 2 to 5 s each on 4 vCPUs (AMD EPYC), summing to 44 s.", "Its runs, timed or not, include those on the perfect crystal, and the semilocal search for the defect's structures."]}}